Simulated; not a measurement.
{"formula": "WMn4Ru", "space_group": "F-43m", "property": "Mössbauer parameters", "of": {"nucleus": "99Ru"}, "method": {"name": "r²SCAN", "program": "dft", "known_error": "In our tests its isomer shifts missed 11 measured ones by 0.06 mm/s on average, of a range of 1.9."}, "notes": ["The parameters are for atoms at rest. Velocities are for the γ ray of 89.4 keV. The coupling is eQVzz, for the excited level's tabulated quadrupole moment Q of +231 mb (Stone, IAEA, INDC(NDS)-0833, 2021).", "The hyperfine field rests on the calculated magnetic order, leaves out its orbital and dipolar parts, which can be as large, and isn't given as a value. In our tests on two oxides, with parallel spins, it was 0.9 and 2.9 times the measured one.", "The isomer shift is against Ru metal, from the density at the nucleus by a straight line that is fitted to the measured shifts of 11 sites. Four of those are complex ions, which we calculated in salts of our own choice. We haven't compared this nucleus's calculated couplings with measured ones.", "Spin–orbit coupling is left out, which can move the gradients at and beside W. In our tests it moved some heavy elements' by next to nothing, and Bi's in Bi₂Se₃ by over half.", "The gradients are those of the magnetic state, whose order, uneven filling of the orbitals or slight distortion can give a site a gradient or an asymmetry that the structure's symmetry forbids.", "The remaining notes are on the crystal's structure and ground state.", "r²SCAN can give a metal moments that are too large, or that the real one lacks, and can choose the wrong order."], "caution": "The crystal's structure or ground state is in some doubt; see the notes after the results.", "values": {"sites": {"Ru": {"isomer_shift_mm_per_s": -0.13, "quadrupole_coupling_mm_per_s": -0.11, "Vzz_1e21_V_per_m2": -1.45, "asymmetry": 0, "Vzz_axis": "along ⟨100⟩", "contact_hyperfine_field_T": null}}}, "structure": {"cell": {"a": 6.711}, "sites": [["W", "4a", 0, 0, 0], ["Mn", "16e", 0.6246, 0.6246, 0.6246], ["Ru", "4c", 0.25, 0.25, 0.25]], "relaxed_in": "r²SCAN", "starting_structure": "a calculated one from the Alexandria database"}, "ground_state": {"method": "r²SCAN", "program": "dft", "energy_above_hull_meV_per_atom": 237, "magnetic_order": "antiferromagnetic"}, "notes_on_the_results": {"notes": ["At Ru the calculation gives a contact hyperfine field of zero.", "By Löwdin's projections, Ru's d orbitals hold 7.35 electrons, and dxy + dx²−y² − (dxz + dyz)/2 − dz² is −0.01, with z along the axis of Vzz. These counts move charge from anions to cations, so they compare only between sites with like neighbours, and to about 0.03 electron. A positive imbalance makes Vzz more positive, but uneven p orbitals, which aren't counted, often outweigh it.", "The structure's symmetry would allow no gradient at Ru, but the magnetic order, or a distortion too slight to be shown, breaks that symmetry.", "The remaining notes are on the crystal's structure and ground state.", "In its magnetic order, a distortion strains the crystal by up to 1.5%, which is averaged out in the structure that is given."]}, "run_times": {"this_property": ["r²SCAN single point with electric field gradients, 2 runs (6 atoms, spin-polarised): 77 s (2,400 k-points) and 1.9 min (17×17×17 k-mesh) on 16 vCPUs (AMD EPYC).", "r²SCAN single point (6 atoms, 1,152 k-points, spin-polarised): 2.9 min on 4 vCPUs (AMD EPYC).", "Together these used 62 vCPU-minutes."]}}